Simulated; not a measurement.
{"formula": "C13H10O3S4", "space_group": "P-1", "property": "orbital make-up of the electronic states", "method": {"name": "r²SCAN+rVV10, with Löwdin's projections of the states", "program": "our DFT code", "known_error": "In our tests on 61 crystals, our DFT code and VASP agreed within 0.05 eV on a centre and 1 point on a share nine times in ten, but another choice of orbitals often changes a share by 10 to 60% of itself, and typically moves a centre by 0.1 eV, or by 0.3 for an early metal's d and 0.7 for a metal's p."}, "notes": ["Our DFT code projects the states on free atoms' orbitals, made orthogonal by Löwdin's method, and our own script averages over energy, so counts and shares are approximate.", "A shell's centre is the mean energy of the middle 80% of its filled states, over all its element's atoms, and its marks are the means around their 10% and 90% points. Its count includes its share of the bonds, so a formally empty shell has one too.", "Energies are from the valence-band top, and states are counted down to −12 eV. A shell may have gaps between its marks, so its centre is a mean and needn't be a level. Weight in a distant band can pull a mark far out, and the centre too.", "The shares of the highest filled and the lowest empty state are means over any states that are degenerate with them. Those within 0.3 eV can differ, since a flatter band nearby can outweigh that state.", "The rest of the states lies in shells that aren't named, such as most elements' outer s, or in no orbital, as between the atoms."], "caution": "Some of these results are doubtful; see the notes after them.", "values": {"filled_shells": {"C 2p": {"electrons_per_atom": 2.5, "centre_eV": -6.53, "lower_mark_eV": -9.9, "upper_mark_eV": -3.1}, "H 1s": {"electrons_per_atom": 0.6, "centre_eV": -6.75, "lower_mark_eV": -10.5, "upper_mark_eV": -4.7}, "O 2p": {"electrons_per_atom": 4.3, "centre_eV": -5.74, "lower_mark_eV": -9.1, "upper_mark_eV": -2.1}, "S 3p": {"electrons_per_atom": 3.8, "centre_eV": -5.05, "lower_mark_eV": -8.8, "upper_mark_eV": -1.8}}, "shares_within_0.3_eV_of_the_valence_band_top_percent": {"S 3p": 56, "C 2p": 38, "O 2p": 4, "the rest": 2}, "shares_within_0.3_eV_of_the_conduction_band_bottom_percent": {"C 2p": 70, "O 2p": 14, "S 3p": 11, "the rest": 4}, "shares_of_the_highest_filled_state_percent": {"S 3p": 57, "C 2p": 37, "O 2p": 4, "the rest": 2}, "shares_of_the_lowest_empty_state_percent": {"C 2p": 71, "S 3p": 13, "O 2p": 12, "the rest": 4}}, "structure": {"cell": {"a": 6.817, "b": 9.979, "c": 11.282, "alpha": 94.26, "beta": 107.72, "gamma": 104.04}, "sites": [["C", "2i", 0.0096, 0.1735, 0.2588], ["C", "2i", 0.0473, 0.3388, 0.8841], ["C", "2i", 0.0566, 0.8265, 0.8717], ["C", "2i", 0.0694, 0.9806, 0.7595], ["C", "2i", 0.1053, 0.2762, 0.3668], ["C", "2i", 0.1177, 0.7555, 0.0733], ["C", "2i", 0.1475, 0.9809, 0.9021], ["C", "2i", 0.1542, 0.2437, 0.4856], ["C", "2i", 0.2708, 0.5114, 0.5202], ["C", "2i", 0.3387, 0.7343, 0.1198], ["C", "2i", 0.3413, 0.648, 0.5733], ["C", "2i", 0.4124, 0.9156, 0.6096], ["C", "2i", 0.4739, 0.8816, 0.7249], ["H", "2i", -0.0033, 0.6861, 0.218], ["H", "2i", 0.0554, 0.4485, 0.9083], ["H", "2i", 0.1194, 0.1375, 0.5053], ["H", "2i", 0.1243, 0.8649, 0.0966], ["H", "2i", 0.2044, 0.3222, 0.9266], ["H", "2i", 0.3317, 0.6247, 0.0958], ["H", "2i", 0.4039, 0.7621, 0.2224], ["H", "2i", 0.4483, 0.7991, 0.0798], ["H", "2i", 0.4132, 1.0203, 0.5903], ["H", "2i", 0.4631, 0.0466, 0.1871], ["O", "2i", 0.038, 0.7223, 0.9332], ["O", "2i", 0.0719, 0.068, 0.6902], ["O", "2i", 0.2451, 0.0677, 0.9967], ["S", "2i", 0.1682, 0.4563, 0.3563], ["S", "2i", 0.2725, 0.3756, 0.6099], ["S", "2i", 0.3221, 0.782, 0.4816], ["S", "2i", 0.4557, 0.7068, 0.7366]], "relaxed_in": "r²SCAN+rVV10", "starting_structure": "a measured one from the Crystallography Open Database"}, "ground_state": {"method": "r²SCAN+rVV10", "program": "our DFT code", "energy_above_hull_meV_per_atom": 300, "magnetic_order": "none"}, "notes_on_the_results": {"notes": ["What a shell has below the lowest energy that is counted, as in the 2s bands of N, O and F, is left out, so its count can be short. That limit may run through a band here, so the marks and centres of H 1s may depend on it.", "The remaining notes are on the crystal's structure and ground state.", "Its volume ends 6% smaller than in the measured structure from which it began. The calculation leaves out thermal and zero-point expansion.", "In our tests on crystals of molecules, so narrow a gap in r²SCAN+rVV10 was typically 25 to 40% narrower than HSE06's, which may itself be too narrow."]}, "run_times": {"this_property": ["Our DFT code, r²SCAN+rVV10 single point with density of states (60 atoms, 45 k-points, 324-point k-mesh for the density of states): 4.1 min on 16 vCPUs (AMD EPYC)."]}}